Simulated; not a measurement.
{"formula": "Ba4Zn2Si21", "space_group": "Ama2", "property": "electric field gradients and quadrupole couplings", "method": {"name": "r²SCAN", "program": "dft", "known_error": "In our tests on 74 crystals, 83 quadrupole couplings of various elements lay typically 10% from the measured ones, and within 25% four times in five, though small ones can be far off."}, "notes": ["The gradients are for atoms at rest. Vzz is the tensor's principal value of largest size. A coupling is the size of eQVzz/h, for the isotope's tabulated quadrupole moment Q (Stone, IAEA, INDC(NDS)-0833, 2021). A site's number counts its element's sites in the structure's order."], "caution": "Some of these results are doubtful; see the notes after them.", "structure": {"cell": {"a": 10.367, "b": 14.719, "c": 14.732}, "sites": [["Ba", "4a", 0, 0, 0], ["Ba", "4b", 0.25, 0.1176, 0.3648], ["Ba", "4b", 0.25, 0.25, 0.7406], ["Ba", "4b", 0.25, 0.3742, 0.1093], ["Zn", "4a", 0, 0, 0.4903], ["Zn", "4b", 0.25, 0.125, 0.1165], ["Si", "4b", 0.25, 0.0358, 0.835], ["Si", "4b", 0.25, 0.1535, 0.9526], ["Si", "4b", 0.25, 0.342, 0.5278], ["Si", "4b", 0.25, 0.3735, 0.3666], ["Si", "4b", 0.25, 0.4614, 0.6479], ["Si", "8c", 0.0569, 0.3105, 0.3004], ["Si", "8c", 0.0563, 0.192, 0.182], ["Si", "8c", 0.0648, 0.2492, 0.556], ["Si", "8c", 0.0657, 0.064, 0.7408], ["Si", "8c", 0.0654, 0.2478, 0.9263], ["Si", "8c", 0.0653, 0.4341, 0.7408], ["Si", "8c", 0.1328, 0.097, 0.5888], ["Si", "8c", 0.1319, 0.4001, 0.8927]], "relaxed_in": "r²SCAN", "starting_structure": "a guess, made by putting other elements into another crystal's structure, and relaxing or resizing it with learned potentials"}, "values": {"sites": {"Ba1": {"Vzz_1e21_V_per_m2": -3.96, "asymmetry": 0.17, "isotope": "137Ba", "quadrupole_coupling_size_MHz": 22.6, "highest_NQR_line_MHz": 11.3}, "Ba2": {"Vzz_1e21_V_per_m2": -4.13, "asymmetry": 0.24, "isotope": "137Ba", "quadrupole_coupling_size_MHz": 23.6, "highest_NQR_line_MHz": 11.9}, "Ba3": {"Vzz_1e21_V_per_m2": -2.51, "asymmetry": 0.17, "isotope": "137Ba", "quadrupole_coupling_size_MHz": 14.3, "highest_NQR_line_MHz": 7.19}, "Ba4": {"Vzz_1e21_V_per_m2": -3.93, "asymmetry": 0.03, "isotope": "137Ba", "quadrupole_coupling_size_MHz": 22.4, "highest_NQR_line_MHz": 11.2}, "Zn1": {"Vzz_1e21_V_per_m2": 0.29, "asymmetry": 0.81, "Vzz_axis": "at 78° to its shortest bond (to Si)", "isotope": "67Zn", "quadrupole_coupling_size_MHz": 0.846, "highest_NQR_line_MHz": 0.231}, "Zn2": {"Vzz_1e21_V_per_m2": -0.34, "asymmetry": 0.44, "Vzz_axis": "along a", "isotope": "67Zn", "quadrupole_coupling_size_MHz": 1.0, "highest_NQR_line_MHz": 0.29}, "Si1": {"Vzz_1e21_V_per_m2": 0.71, "asymmetry": 0.28}, "Si2": {"Vzz_1e21_V_per_m2": -2.96, "asymmetry": 0.52}, "Si3": {"Vzz_1e21_V_per_m2": 1.09, "asymmetry": 0.21}, "Si4": {"Vzz_1e21_V_per_m2": 1.13, "asymmetry": 0.17}, "Si5": {"Vzz_1e21_V_per_m2": -3.18, "asymmetry": 0.55}, "Si6": {"Vzz_1e21_V_per_m2": 0.86, "asymmetry": 0.23}, "Si7": {"Vzz_1e21_V_per_m2": -3.21, "asymmetry": 0.55}, "Si8": {"Vzz_1e21_V_per_m2": -0.88, "asymmetry": 0.37}, "Si9": {"Vzz_1e21_V_per_m2": -1.25, "asymmetry": 0.14}, "Si10": {"Vzz_1e21_V_per_m2": -0.82, "asymmetry": 0.02}, "Si11": {"Vzz_1e21_V_per_m2": -0.49, "asymmetry": 0.36}, "Si12": {"Vzz_1e21_V_per_m2": -2.63, "asymmetry": 0.29}, "Si13": {"Vzz_1e21_V_per_m2": -2.9, "asymmetry": 0.33}}}, "ground_state": {"method": "r²SCAN", "program": "dft", "energy_above_hull_meV_per_atom": 5, "magnetic_order": "none"}, "notes_on_the_results": {"notes": ["At Zn1, a coarser mesh of k-points changes the gradient by 11%.", "At Ba1, Ba2, Ba3, Ba4, Si1, Si2, Si3, Si4, Si5, Si6, Si7, Si8, Si9, Si10, Si11, Si12 and Si13, a coarser mesh of k-points may change the gradient by up to a quarter, or by 0.04 × 10²¹ V/m² where it is small.", "Where the asymmetry is near 1, Vzz's sign and axis say little.", "The remaining notes are on the crystal's structure and ground state.", "The ground state's Fermi level lies about 0.9 eV above a gap of about 0.3 eV, with 8 electrons between them for every 54 atoms."]}, "run_times": {"this_property": ["r²SCAN single point with electric field gradients, 2 runs (54 atoms): 58 s (48 k-points) and 75 s (96 k-points) on 16 vCPUs (Intel Xeon)."]}}